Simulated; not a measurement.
{"formula": "Cd3BeS4", "space_group": "I-42m", "property": "second-order optical susceptibility", "method": {"name": "r²SCAN perturbation theory to third order, for the electrons at low frequency with the ions held", "program": "The DFT code, with our own scripts for the figures over directions", "known_error": "In our tests on 17 crystals with gaps over 1.5 eV in r²SCAN, a main entry was typically 15% from the one measured with infrared light and at worst 3 times it, in NaNO₂, and small entries were far rougher."}, "notes": ["The response has local fields but no excitons, and keeps r²SCAN's own gap, which is about 2.1 eV on its k-mesh, though a mesh can miss the band edges.", "d is half of χ⁽²⁾, in Voigt's notation with x, y and z along a, b and c. Symmetry, and Kleinman's at low frequency, gives the entries that aren't listed, and all change sign in the inverted crystal.", "A powder's d is Kurtz and Perry's root mean square over orientations, which ignores phase matching. The largest d is a size, without its sign.", "Miller's ratio is the powder's d over the cube of the mean linear susceptibility.", "A direction in square brackets is a lattice vector's.", "The remaining notes are on the crystal's structure and ground state.", "The gap in r²SCAN is typically 20 to 30% too narrow, by our tests."], "structure": {"cell": {"a": 5.634, "c": 11.119}, "sites": [["Cd", "2a", 0, 0, 0], ["Cd", "4d", 0, 0.5, 0.25], ["Be", "2b", 0, 0, 0.5], ["S", "8i", 0.2186, 0.2186, 0.3887]], "relaxed_in": "r²SCAN", "starting_structure": "a calculated one from the Alexandria database"}, "values": {"powder_d_pm_per_V": 9.9, "largest_d_with_pump_and_harmonic_polarised_alike_pm_per_V": 13.5, "light_polarised_for_that_d": "along [221]", "d_pm_per_V": {"d14": -11.7}, "refractive_indices_for_light_polarised": {"across c": 2.337, "along c": 2.317}, "miller_ratio_pm_per_V": 0.114}, "ground_state": {"method": "r²SCAN", "program": "dft", "energy_above_hull_meV_per_atom": 32, "magnetic_order": "none"}, "run_times": {"this_property": ["r²SCAN DFPT Raman tensors and χ⁽²⁾ with their ground state (8 atoms, 4×4×4 k-mesh, 9×9×9 k-mesh for the density and further k-points of its own for the field's response): 2.1 min on 16 vCPUs (AMD EPYC)."]}}